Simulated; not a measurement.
{"material": "amorphous C₈₄H₁₆ at 2.665 g/cm³", "nominal_atomic_percent": {"C": 84.0, "H": 16.0}, "how_its_cells_were_made": "Learned potentials (NEPs) cooled 6 melts of about 112 atoms (starting temperature 4000 K) at 35 to 140 K/ps, at the stated density. Of several coolings of each, the amorphous one of lowest energy was annealed by the learned potential PET-MAD. The amorphous ones were 4 from NEP89. VASP, in r²SCAN+rVV10 without spin, then relaxed each glass's atoms at 0 K. Springs hindered gas molecules from forming while it was hot. The density is an input. So fast a quench leaves far more dangling bonds than a real film has, and the composition may really crystallise or unmix.", "cell": "Number 4 of 4. One cell's values scatter about the glass's.", "atoms_in_the_cell": {"C": 94, "H": 18}, "structure": {"method": "A learned potential's quench, last relaxed in r²SCAN+rVV10 by our DFT code.", "cubic_cell_side_angstrom": 8.941, "positions_angstrom": {"C": [[2.84, 6.68, 2.83], [6.85, 8.45, 6.52], [1.74, 6.79, 8.04], [6.93, 4.19, 0.03], [2.92, 5.16, 2.93], [7.98, 0.55, 3.25], [0.02, 7.73, 5.52], [8.86, 4.72, 2.62], [4.17, 8.02, 1.2], [2.41, 0.7, 0.7], [7.74, 7.42, 6.18], [2.62, 3.12, 0.03], [3.82, 2.46, 3.11], [0.74, 6.72, 4.95], [8.84, 2.98, 8.01], [4.68, 4.22, 8.09], [6.43, 3.0, 0.78], [4.9, 1.45, 6.43], [3.89, 7.52, 3.73], [2.54, 2.81, 3.49], [5.53, 7.66, 1.35], [6.24, 1.82, 6.58], [5.88, 1.26, 3.51], [0.16, 3.54, 6.69], [7.41, 6.1, 6.39], [6.51, 8.31, 0.66], [6.44, 7.63, 3.6], [3.16, 6.91, 1.3], [4.96, 2.68, 0.93], [2.95, 7.4, 7.39], [8.91, 5.46, 8.64], [3.49, 5.4, 5.89], [0.4, 5.28, 5.08], [6.08, 4.33, 7.6], [1.53, 0.5, 4.63], [6.42, 3.3, 6.44], [4.51, 0.13, 6.63], [0.01, 8.86, 1.07], [0.13, 8.79, 2.63], [3.8, 0.37, 0.91], [6.67, 5.66, 2.04], [2.83, 3.01, 6.11], [7.89, 5.08, 5.4], [8.05, 6.35, 0.29], [6.73, 0.08, 3.51], [7.77, 3.69, 5.95], [5.13, 3.6, 5.7], [8.55, 1.39, 0.76], [8.74, 2.62, 5.55], [3.75, 5.61, 0.84], [3.82, 8.94, 3.97], [3.86, 4.67, 1.97], [6.65, 2.39, 3.47], [1.43, 8.57, 0.69], [4.32, 3.35, 2.1], [7.48, 5.13, 2.99], [1.36, 0.53, 3.16], [4.19, 2.62, 5.96], [1.94, 1.85, 0.15], [1.88, 7.28, 0.52], [8.48, 1.19, 5.9], [6.01, 6.81, 2.42], [4.9, 1.22, 0.86], [5.55, 5.63, 4.46], [2.79, 8.87, 4.98], [5.52, 8.09, 6.8], [8.69, 2.41, 1.85], [2.12, 4.16, 3.47], [0.69, 4.26, 3.87], [8.85, 3.7, 1.51], [6.25, 5.76, 7.05], [6.81, 5.56, 0.63], [5.27, 6.74, 7.07], [0.27, 2.73, 4.16], [3.89, 6.26, 7.22], [2.49, 4.32, 6.17], [1.48, 1.88, 3.84], [0.56, 1.79, 8.58], [4.72, 4.88, 5.23], [0.99, 5.72, 7.68], [7.22, 0.86, 6.43], [4.47, 1.21, 3.51], [7.93, 7.87, 0.37], [8.1, 2.07, 3.24], [4.09, 3.04, 8.63], [7.0, 5.36, 4.25], [8.49, 4.07, 0.05], [5.2, 6.9, 3.84], [1.08, 4.73, 6.45], [3.09, 8.66, 6.45], [6.16, 0.71, 0.51], [7.11, 1.69, 0.49], [4.02, 5.4, 8.45], [0.35, 0.19, 5.42]], "H": [[7.88, 2.51, 7.86], [1.72, 6.99, 4.63], [2.1, 2.26, 6.35], [2.29, 0.27, 2.7], [2.42, 3.64, 0.97], [2.45, 0.45, 6.96], [1.84, 7.05, 2.98], [0.13, 7.73, 2.92], [3.41, 7.92, 8.22], [0.42, 5.62, 2.24], [6.67, 3.25, 1.81], [0.52, 0.99, 7.84], [4.23, 2.2, 7.98], [6.23, 3.36, 3.59], [2.13, 3.73, 8.24], [3.05, 6.17, 5.27], [5.97, 6.09, 0.2], [8.11, 8.17, 8.26]]}}, "density": {"method": "It's an input.", "g_per_cm3": 2.67}, "pressure": {"method": "The static pressure at that density, in r²SCAN+rVV10 by our DFT code.", "known_error": "It was within 1.5 GPa of VASP's in 19 films. It depends on the quench, and isn't a prediction of a deposited film's stress.", "caution": "Some of these results are doubtful; see the notes after them.", "gpa": 13.8, "notes_on_the_results": {"caution": ["At this density the quenched network is strongly compressed, so the values below aren't those of a film that is free of stress."]}}, "thermal_conductivity": {"method": "Calculated by the harmonic theory of Allen and Feldman, in r²SCAN+rVV10 without spin, by our plane-wave PAW DFT code. That relaxed the cell's atoms again at its volume, to 0.003 eV/Å, and found its force constants by perturbation theory, at 500 eV and the k-point (¼, ¼, ¼). They were interpolated to 4×4×4 wavevectors. The long-ranged forces of the Born charges are left out in this cell, where the filled and empty levels at that k-point, which may be a defect's, lie within 0.5 eV, and the levels there are smeared by 0.05 eV. A mode's diffusivity sums its couplings to the others by the heat flux, and we gave that sum's delta function a Gaussian's standard deviation of 2.8 meV, which is four spacings of the lower half of the modes. The modes have Bose–Einstein statistics, and the structure is frozen at every temperature. Anharmonicity, the long free paths of sound waves, any electrons' heat and a film's interfaces are left out.", "known_error": "It failed its check, and can read far too low. For 17 films of silicon nitride, silicon and carbon at room temperature, it gave a median 0.7 of the measured value, and 0.4 to 1.0 for eight in ten. It told them apart no better than one constant does. Hydrogenated silicon came out at a third of the measured value, and a bulk diamond-like carbon at under a tenth. Three carbon films read 0.8 to 1.5 at room temperature, and 0.4 to 0.9 at 100 K.", "cautions": ["Some of these results are doubtful; see the notes after them."], "at_300_k_w_per_m_k": 1.97, "along_x_y_and_z_at_300_k_w_per_m_k": [2.18, 2.49, 1.25], "by_temperature_w_per_m_k": {"100 K": 0.481, "150 K": 0.885, "200 K": 1.29, "250 K": 1.66, "300 K": 1.97, "400 K": 2.46, "500 K": 2.79, "600 K": 3.02}, "notes_on_the_results": {"cautions": ["In this cell, halving or doubling the Gaussian changes the value at 300 K by 12%.", "In this cell, halving or doubling the Gaussian changes the value at 100 K by 36%."]}}, "notes_on_the_results": {"remarks": ["2 of the 6 melts ended with crystallites or stacked layers, and are left out."]}, "run_times": ["r²SCAN+rVV10 relaxation, perturbation theory and Allen–Feldman sums in our DFT code (112 atoms): 332 s on 16 vCPUs (AMD EPYC)."]}